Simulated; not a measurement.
{"property": "core-level binding energies and their shifts (XPS)", "surface": "bare W(110)", "species": "What this step leaves on the surface.", "step": "Dissociative adsorption, on bare W(110): H₂O dissociates at a bond to H", "equation": "H₂O → OH* + H*", "notation": "A star marks what is bound to the surface.", "molecules": ["H₂O, water"], "structure_from": "r²SCAN+rVV10 in our DFT code relaxed it, after a search with a learned potential. In that functional the step's energy is -2.35 eV, where a negative one is downhill. That doesn't show that the step occurs, and the product may have lower forms.", "series": ["Core levels after a step on several surfaces: H₂O dissociates at a bond to H, changing the surface", "Core levels after a step on bare W(110): HY dissociates at a bond to H, changing the molecule HY"], "slab": "The slab was cut from the bulk crystal, with 4 atomic layers. The lowest 2 are held at the bulk's places. Here its cell has 64 W, O and 2 H in all, on 1.13 nm², which makes 0.88 of the added species per nm².", "definition": "A binding energy is the energy that takes one electron out of that atom's core shell, with the other electrons relaxed and the nuclei held, as in the main line of an X-ray photoelectron spectrum (XPS). It counts from the Fermi level. For a shift from a gas, the clean face's work function is added. A shift is this line less the other, so that a positive one is a higher binding energy. Its initial-state part is the change in the depth of the shell's Kohn–Sham level without a hole, and its final-state part is the rest, which is negative where the hole is better screened. Satellites, multiplets and vibrations are left out.", "method": "Plane-wave PAW DFT in VASP 6.6.1, in r²SCAN, RPBE and PBEsol, all on that one structure, with a cutoff of 450 eV, real-space projectors, Gaussian smearing of 0.15 eV, a Γ-centred 3×3 mesh, and the Coulomb kernel cut off across the vacuum. The PAW files are W_sv_GW, O and H. Each energy is the difference of two self-consistent total energies, with and without the hole (ΔSCF). The hole is spherical and has no spin, and the rest of the core is frozen. The runs have no spin. The electron goes to the Fermi level. Our own classical correction, for a charge and its mirror image with the calculated dipole, takes out the repulsion of the hole's periodic images. Charges are Bader's, from critic2, and count the hole's own. They're only a rough guide to a shift, since a hole makes its atom's basin swell, and the border between two atoms of one element moves easily. So a species' gain of Bader electrons overstates what the hole draws from the slab, most of all where its atom is bonded to the surface. A bond here is a distance within about 0.4 Å of the sum of two covalent radii.", "scale": "The calculation gives only differences, so each functional is made to match one measured line of each element, which no shift depends on: O 1s at 539.9 eV in H2O gas (as given by Ozaki et al., 2016); W 4f7/2 at 31.4 eV from the Fermi level in tungsten (as given by the X-Ray Data Booklet).", "known_errors": "Our lab check was on faces of metals, clean and with atoms or small molecules. r²SCAN missed 19 measured shifts of the substrate's own top atoms by 0.07 eV on average, or 20% of their mean size (RPBE by 0.06 eV and PBEsol by 0.06 eV), and by 0.1 at most, and had the right sign in 15 of the 15 of 0.2 eV or more. It missed 34 binding energies by 0.20 eV on average, or 0.05% (RPBE by 0.26 eV and PBEsol by 0.27 eV), and by 0.7 at most. In a change of those from one species or surface to another it missed by 0.29 eV, or 23% of the changes' mean size. That met our own marks. It had no case like this one, with such a species on this sort of substrate, so these values' errors may be larger. On the molecules by which we chose the PAW files, r²SCAN's shifts differed on average from those of all-electron PySCF, whose whole core relaxes, by 0.03 eV for O (2%; 8 molecules; 0.05 eV in the final-state part alone) and 0.07 eV for W (1%; 4 molecules; 0.03 eV in the final-state part alone). In tests on Al, Cu or Ru, a line moved by 0.02 eV on average and 0.07 at most with the holes twice as far apart, at the same coverage (6 holes, in PBEsol); by 0.01 eV on average and 0.02 at most with a finer k-mesh (6 holes, in PBEsol); by 0.04 eV on average and 0.14 at most with a cutoff of 600 eV and exact projectors (6 holes, in r²SCAN). At the top of a tall species the holes' distance moved one by 0.11 eV. No thicker slab of a metal was tested. No shift of a surface species from a free molecule was checked against measurements, and such a one also has the error of the face's vacuum level. The lines are for this coverage, and include the field of the species in the other cells. In three PBEsol tests outside metals, a quarter of the coverage moved a line by 0.14 to 0.37 eV, or 14 to 27% of the species' change to the vacuum level. A line also depends on its structure: bonds 0.02 Å shorter moved one molecule's Hf 4f by 0.22 eV.", "substrate": {"about": "Its own lines are of a hole in a supercell of 64 atoms of the bulk crystal, at the slab's calculated lattice. The scales' crystals have lattices of their own, so even a pure metal's line can differ a little from the one that sets its scale.", "binding_energy_eV": {"W 4f7/2": {"r²SCAN": 31.39, "RPBE": 31.39, "PBEsol": 31.39}}, "clean_face's_work_function_eV": {"r²SCAN": 4.92, "RPBE": 4.68, "PBEsol": 4.92}, "work_function_with_the_species_in_r²SCAN_eV": 4.41}, "lines": [{"line": "O 1s", "atom": "O1", "which_is": "O in OH, bonded to H, and to 3 W of the surface", "atoms_like_it_with_itself": 1, "bond_lengths_ang": {"H": [0.96], "surface W": [2.12, 2.23, 2.25]}, "height_over_the_clean_face's_outermost_heavy_atom_ang": 1.4, "binding_energy_eV": {"r²SCAN": 532.68, "RPBE": 532.66, "PBEsol": 532.79}, "shifts": [{"from": "free H2O's O bonded to 2 H", "eV": {"r²SCAN": -2.3, "RPBE": -2.56, "PBEsol": -2.19}, "initial-state_part_in_r²SCAN_eV": 2.66, "final-state_part_in_r²SCAN_eV": -4.96}], "in_r²SCAN": {"bader_charge_without_and_with_the_hole_e": [-1.35, -0.93], "species'_gain_of_bader_electrons_with_the_hole": 0.45, "correction_for_the_hole's_images_already_included_eV": 0.0}}, {"line": "W 4f7/2", "atom": "W2", "which_is": "surface W bonded to H and 10 W, and to O of the species", "atoms_like_it_with_itself": 1, "bond_lengths_ang": {"H": [2.04], "W": "2.69 to 3.18", "species O": [2.25]}, "height_over_the_clean_face's_outermost_heavy_atom_ang": 0.1, "binding_energy_eV": {"r²SCAN": 31.41, "RPBE": 31.41, "PBEsol": 31.41}, "shifts": [{"from": "the substrate's own line", "eV": {"r²SCAN": 0.02, "RPBE": 0.02, "PBEsol": 0.02}, "initial-state_part_in_r²SCAN_eV": 0.25, "final-state_part_in_r²SCAN_eV": -0.23}], "in_r²SCAN": {"bader_charge_without_and_with_the_hole_e": [0.29, -0.26], "correction_for_the_hole's_images_already_included_eV": 0.0}}, {"line": "W 4f7/2", "atom": "W3", "which_is": "surface W bonded to H and 10 W", "atoms_like_it_with_itself": 2, "bond_lengths_ang": {"H": [1.92], "W": "2.67 to 3.17"}, "height_over_the_clean_face's_outermost_heavy_atom_ang": 0.0, "binding_energy_eV": {"r²SCAN": 31.17, "RPBE": 31.18, "PBEsol": 31.19}, "shifts": [{"from": "the substrate's own line", "eV": {"r²SCAN": -0.22, "RPBE": -0.21, "PBEsol": -0.21}, "initial-state_part_in_r²SCAN_eV": -0.08, "final-state_part_in_r²SCAN_eV": -0.14}], "in_r²SCAN": {"bader_charge_without_and_with_the_hole_e": [0.12, -0.46], "range_of_the_like_atoms'_initial-state_shifts_from_this_one_eV": [0.0, 0.12], "correction_for_the_hole's_images_already_included_eV": 0.0}}, {"line": "W 4f7/2", "atom": "W4", "which_is": "surface W bonded to 10 W, and to O of the species", "atoms_like_it_with_itself": 2, "bond_lengths_ang": {"W": "2.66 to 3.17", "species O": [2.12]}, "height_over_the_clean_face's_outermost_heavy_atom_ang": 0.0, "binding_energy_eV": {"r²SCAN": 31.27, "RPBE": 31.28, "PBEsol": 31.29}, "shifts": [{"from": "the substrate's own line", "eV": {"r²SCAN": -0.12, "RPBE": -0.11, "PBEsol": -0.1}, "initial-state_part_in_r²SCAN_eV": 0.05, "final-state_part_in_r²SCAN_eV": -0.17}], "in_r²SCAN": {"bader_charge_without_and_with_the_hole_e": [0.21, -0.35], "range_of_the_like_atoms'_initial-state_shifts_from_this_one_eV": [0.0, 0.15], "correction_for_the_hole's_images_already_included_eV": 0.0}}], "agreement_of_the_functionals": {"shifts_whose_sign_they_agree_on": 3, "shifts_whose_sign_they_disagree_on": 0, "other_shifts_within_0.1_eV_of_zero_in_one_or_more": 1, "their_mean_span": "0.10 eV, or 15% of the shifts' mean size"}, "clean_face's_top_atoms'_binding_energies_in_r²SCAN_eV": ["W bonded to 10 W, 0.0 Å deep: 31.16", "W bonded to 14 W, 2.2 Å deep: 31.40"], "structure": {"about": "In Å, with z along the outward normal. The atoms with lines are numbered, and the rest of the species and the slab's nearest atoms follow.", "cell_ang": [[10.951, 0.0, 0.0], [-3.65, 10.325, 0.0], [0.0, 0.0, 20.0]], "atoms": ["O1 0.00 0.00 0.00", "W2 -0.28 -1.76 -1.37", "W3 -3.08 -1.72 -1.43", "W4 -1.30 0.90 -1.42", "H -0.08 0.07 0.96", "H -1.80 -2.60 -0.31", "W 1.53 0.84 -1.39", "W -2.13 3.43 -1.43", "W -3.97 -3.01 -3.59", "W -3.96 0.85 -1.43", "W -2.14 -0.43 -3.58", "W -0.32 2.14 -3.58", "W 0.62 -4.30 -1.43", "W -5.78 -1.72 -1.43", "W 0.59 -0.43 -3.57", "W -1.23 -3.02 -3.59", "W 2.48 -1.78 -1.43", "W -2.13 -4.31 -1.41", "W -3.06 2.15 -3.60", "W -4.88 -0.43 -3.60", "W 1.50 -3.02 -3.59", "W -4.88 -4.31 -1.43", "W 0.60 3.45 -1.44"]}, "run_times": ["the ground state of a slab in VASP, in PBEsol and then RPBE and then r²SCAN (67 atoms): 4,136 s on 16 vCPUs (AMD EPYC).", "a core hole of a slab in VASP, in PBEsol and then RPBE and then r²SCAN, 4 runs (67 atoms): 5,701 to 7,362 s each on 16 vCPUs (AMD EPYC, Intel Xeon)."]}